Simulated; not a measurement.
{"formula": "C26H24CoN2O12", "space_group": "P-1", "property": "magnetic ordering temperature, exchange couplings and magnons", "method": {"name": "r²SCAN+rVV10 fit to collinear orders' energies, with a classical Monte Carlo", "program": "The DFT code and UppASD 6.0.2", "known_error": "On insulators in our tests, it came within a quarter of the measured ordering temperature for 8 of 17, and was mostly too high."}, "notes": ["These values belong to the calculated collinear order, which may well not be the real one, and another order would have others.", "The couplings are from the energies of collinear orders, with the relaxed crystal held. 12 runs were made, in cells of up to 130 atoms. The k-meshes have 8 to 12 points.", "The Curie–Weiss temperature is much rougher than an ordering temperature, and can have the wrong sign where couplings compete.", "A coupling's neighbours are the number of such pairs that an atom of its first site has, on average.", "With the same couplings, quantum spins S would have mean-field and Curie–Weiss temperatures (S + 1)/S times as large as these classical ones.", "The remaining notes are on the crystal's structure and ground state.", "Without a U, the gap in r²SCAN+rVV10 of a compound with moments on an open d shell can be several times too narrow.", "r²SCAN+rVV10 can choose the wrong magnetic order, or give one to a crystal that really has none."], "caution": "Some of these results are doubtful; see the notes after them.", "structure": {"cell": {"a": 6.699, "b": 8.358, "c": 11.18, "alpha": 86.4, "beta": 90.3, "gamma": 83.95}, "sites": [["N", "2i", 0.0943, 0.8009, 0.8995], ["H", "2i", 0.077, 0.5419, 0.1763], ["H", "2i", 0.1341, 0.3267, 0.036], ["H", "2i", 0.1993, 0.7792, 0.2162], ["H", "2i", 0.2025, 0.0362, 0.6198], ["H", "2i", 0.2457, 0.6114, 0.5004], ["H", "2i", 0.3045, 0.8594, 0.3592], ["H", "2i", 0.2917, 0.4088, 0.3502], ["H", "2i", 0.3329, 0.9071, 0.8242], ["H", "2i", 0.3071, 0.0493, 0.1381], ["H", "2i", 0.3462, 0.094, 0], ["H", "2i", 0.4052, 0.706, 0.6747], ["H", "2i", 0.4349, 0.7471, 0.2101], ["Co", "1a", 0, 0, 0], ["C", "2i", 0.0137, 0.3251, 0.1004], ["C", "2i", 0.0202, 0.5539, 0.8212], ["C", "2i", 0.1712, 0.5619, 0.736], ["C", "2i", 0.1892, 0.2133, 0.8087], ["C", "2i", 0.1935, 0.2756, 0.68], ["C", "2i", 0.2056, 0.4394, 0.6474], ["C", "2i", 0.2121, 0.1623, 0.5941], ["C", "2i", 0.2413, 0.485, 0.5277], ["C", "2i", 0.2431, 0.8069, 0.8203], ["C", "2i", 0.2507, 0.2089, 0.4752], ["C", "2i", 0.2649, 0.3713, 0.4426], ["C", "2i", 0.2846, 0.0871, 0.3844], ["C", "2i", 0.2841, 0.693, 0.7368], ["O", "2i", 0.037, 0.1457, 0.8438], ["O", "2i", 0.278, 0.9374, 0.4266], ["O", "2i", 0.2929, 0.0143, 0.0567], ["O", "2i", 0.3196, 0.737, 0.2632], ["O", "2i", 0.3197, 0.1259, 0.2793], ["O", "2i", 0.3419, 0.2251, 0.8715]], "relaxed_in": "r²SCAN+rVV10", "starting_structure": "a measured one from the Crystallography Open Database"}, "values": {"curie_temperature_K": 0.12, "mean_field_temperature_K": 0.3, "curie_weiss_temperature_K": 0.3, "model_keeps_the_order": true, "magnon_bandwidth_meV": 0.1, "mean_spins_with_what_they_induce_μB": {"Co": 3.0}, "chief_couplings": [{"pair": "Co–Co", "distance_Å": 6.7, "neighbours": 2, "J_meV": 0.01}, {"pair": "Co–Co", "distance_Å": 8.36, "neighbours": 2, "J_meV": 0.03}]}, "ground_state": {"method": "r²SCAN+rVV10", "program": "dft", "energy_above_hull_meV_per_atom": 161, "magnetic_order": "ferromagnetic", "kind_of_order_is_decided_in_this_method": false}, "notes_on_the_results": {"notes": ["They are fitted to E = −Σ J e·e over pairs of unit vectors, so a positive J favours parallel spins. There are 3 couplings, out to 11.2 Å, which take in those of longer bonds. Of the couplings, 1 is too small to tell from none, and taken as none. The fit misses the energies by 0.00 meV per spin, where those energies span 0.08 meV per spin.", "All of one atom's couplings add up to: Co +0.08 meV.", "In the model this order is stable against every small turn, so no spiral, canting or other order lies lower.", "In one direction its order has next to no stiffness, since its layers or chains are hardly coupled or since couplings cancel, and a lone layer or chain of such spins never quite orders. So the Monte Carlo's figure is only an estimate: the temperature at which the order spreads across the finite sample that was simulated, or across one of its layers. Whether and where the real crystal orders would depend on its anisotropy and on quantum fluctuations, which are left out.", "The magnons are from linear spin-wave theory without anisotropy, and some spins twist almost freely, at least in one direction, so no stiffness is given for the long waves.", "The remaining notes are on the crystal's structure and ground state.", "Its volume ends 5% smaller than in the measured structure from which it began. The calculation leaves out thermal and zero-point expansion.", "The magnetic order is undecided, since the lowest states are too close to rank with confidence."]}, "run_times": {"this_property": ["r²SCAN+rVV10 single point, 12 runs (130 atoms, spin-polarised): from 36 s (8 k-points) to 75 s (12 k-points) on 16 vCPUs (AMD EPYC), summing to 9.7 min.", "UppASD, classical Heisenberg Monte Carlo temperature scan with the model's ground state and spin waves (1 spin and 2 couplings per cell, supercells of some thousands of spins): 17 s on 16 vCPUs (Intel Xeon).", "Together these used 2.6 vCPU-hours."]}}